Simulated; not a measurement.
{"material": "amorphous SiO₂/largely crystalline HfO₂ with an oxide layer of 75% Dy and 25% Al", "family": "dipole layers between amorphous silica and largely crystalline hafnia", "design": {"dopant": "Dy", "codopant": "Al", "share": 25}, "added_cations_1e14_per_cm2": {"Al": 1.81, "Dy": 5.44}, "method": "Learned potentials made this structure. NEP89 quenched the two films, and PET-MAD relaxed them, and then, with every mass set to 25 u, melted the middle of the stack at 5000 K, held it at 3200 K for 4.5 ps, cooled it to 1400 K in 9 ps and then to 100 K, and relaxed it. r²SCAN in our DFT code at 500 eV (PAW, Γ point, dipole correction) then relaxed it for up to 12 steps, towards 0.12 eV/Å. Atoms tagged 0 stayed where the potentials put them, and those tagged 2 moved as one body. The undoped stacks' and crystalline oxides' values were calculated beforehand in our DFT code, with the same PAW files. A threshold shift is the vacuum step of a blank, which is the same stack with a layer of HfO₂, less this stack's. The learned potential is poor for open 4f shells, so it melted Y in place of Dy, and only the DFT relaxation tells the two apart. There Dy is trivalent, with its 4f electrons held in the core, so their levels are left out of the gap.", "check_against_measurements": "This method missed its check: for six elements, differences between mean shifts were 0.32 V off, where 0.25 was allowed and predicting no change gives 0.44. That supports a large change's direction, and not its size. The other quantities are unchecked. Measured with Al alone, in other stacks: +40 mV for each 10¹⁴/cm² (Suarez-Segovia et al., IEEE Electron Device Letters), and +0.12 V for 0.56 nm of its oxide (Zheng et al., IEEE Transactions on Electron Devices, 2022). Measured with Dy alone, in other stacks: about −0.25 V from a 1 nm cap, of which an unknown share reached the interface (Van Elshocht et al., Journal of Vacuum Science and Technology B 27, 209, 2009).", "limits": "There is no silicon channel, gate metal or fixed charge, and the layer was put at the interface by hand. The potentials have no explicit long-range electrostatics. PET-MAD's energies favour large dipoles more than r²SCAN's do, so it probably exaggerates differences between layers. The slab's free faces can set its gap. The melt's height is fixed by an assumed volume for each oxide, which the added thickness mostly repeats.", "note": "This is one small glass. Its step scatters from glass to glass by 0.6 to 1.2 V, depending on the layer, so only the mean of many is a prediction. A state's shares are as our DFT code divides it among the atoms, and another division would give other shares.", "caution": "Some of these results are doubtful; see the notes after them.", "zero_of_the_shifts": "The blank only adds HfO₂ to HfO₂, which should shift nothing, yet its vacuum step lies 0.26 ± 0.05 V from that of the stack with no layer, for an unknown cause. So the zero of these shifts is unsure by about that much, and those from the blank were mostly more negative than the measured ones.", "threshold_shift_of_all_cells_V": {"mean": -0.287, "standard_error": 0.082, "cells": 128, "mean_from_the_stack_with_no_layer": -0.023}, "r2SCAN": {"vacuum_step_hafnia_less_silica_eV": -1.4, "slab_gap_eV": 4.253, "highest_filled_state_shares": {"O": 0.94, "Si": 0.0, "Hf": 0.03, "Dy": 0.02, "Al": 0.0}, "lowest_empty_state_shares": {"O": 0.39, "Si": 0.0, "Hf": 0.6, "Dy": 0.0, "Al": 0.0}, "threshold_shift_V": -0.506, "largest_force_left_eV_per_angstrom": 0.288, "dopants": {"Al": {"effective_coordination_number": 3.96, "oxygen_bond_angstrom": 1.759, "share_of_its_oxygens_on_Si": 0.12, "share_of_its_oxygens_on_Hf": 0.38}, "Dy": {"effective_coordination_number": 5.08, "oxygen_bond_angstrom": 2.266, "share_of_its_oxygens_on_Si": 0.54, "share_of_its_oxygens_on_Hf": 0.46}}, "Si_O_Si_bridges": 41, "oxygens_on_one_Si": 14, "O_O_bonds": 0}, "structure_from_the_learned_potentials": {"cell_angstrom": [10.5, 10.5, 29.0], "elements": "O O O O O Si O Si O O O O Si O Si O Si O Si O O O O Si O Si Si Si O Si O O O Si O Si Si O Si Si O O Si O O Si O Si O O O O O O O Si Si O O O O Si O O O O O O Si O O Si O Hf O O O O Hf Hf O O Hf O O Hf O O Hf O Hf O O O O O Hf O Hf O O O O O O O Hf O O O Hf Hf Hf O O Hf O Hf Hf O O O Hf Hf Hf O O O O O O Hf Hf Hf O O Hf O O O O O O Hf O O Dy Dy O Dy O O O O Dy Al O Dy O Dy O Al O O", "tags": "00010111010101100110000000010110111000000010110111001100010111111011110112222121121122112121222212112222122121122112121222111122211211121111121211111111111111111111", "positions_angstrom": [[1.98, 3.914, 7.923], [7.871, 2.614, 8.041], [5.545, 5.747, 6.545], [5.004, 7.894, 10.277], [4.013, 0.08, 5.965], [1.645, 1.166, 12.132], [3.388, 4.7, 10.577], [2.255, 5.275, 14.207], [9.98, 6.447, 5.163], [2.668, 3.935, 15.038], [4.756, 4.007, 8.313], [3.095, 1.957, 12.399], [0.583, 4.335, 8.653], [7.145, 9.424, 9.977], [3.616, 8.185, 11.072], [0.914, 9.46, 8.903], [7.845, 2.907, 6.426], [0.254, 1.749, 12.637], [2.084, 10.422, 9.484], [8.814, 4.104, 5.905], [8.344, 1.584, 5.59], [6.611, 7.559, 8.222], [1.002, 4.284, 5.509], [5.262, 9.753, 6.581], [1.362, 9.98, 6.389], [8.335, 0.04, 6.113], [10.143, 5.045, 6.004], [9.902, 9.448, 16.219], [5.351, 8.254, 5.958], [4.168, 7.626, 14.155], [8.19, 10.368, 12.274], [2.798, 0.661, 8.217], [7.633, 4.329, 12.796], [8.542, 9.953, 10.692], [3.029, 9.476, 10.359], [9.176, 7.733, 5.802], [5.084, 4.227, 6.743], [10.095, 8.07, 7.098], [2.203, 3.553, 6.335], [0.196, 9.522, 7.454], [6.27, 3.27, 6.175], [4.989, 9.603, 8.168], [4.566, 1.732, 11.676], [9.394, 0.018, 7.368], [8.968, 0.806, 9.86], [4.6, 3.93, 9.878], [2.123, 1.965, 6.03], [2.083, 5.47, 11.099], [5.072, 0.238, 11.652], [5.966, 4.577, 10.532], [6.756, 10.362, 6.452], [8.835, 9.25, 5.184], [1.224, 5.984, 15.27], [10.446, 8.547, 17.557], [10.26, 2.956, 8.825], [2.582, 0.539, 6.617], [6.294, 7.138, 6.675], [5.853, 2.627, 12.275], [7.734, 7.048, 5.994], [5.743, 7.885, 14.434], [8.108, 2.992, 10.71], [6.853, 3.711, 11.546], [9.184, 6.77, 13.227], [9.75, 3.728, 14.209], [1.536, 1.022, 10.512], [10.331, 5.324, 7.606], [4.446, 2.358, 10.181], [0.874, 5.054, 10.088], [8.819, 2.325, 9.345], [4.025, 8.321, 12.659], [3.7, 4.014, 5.927], [5.936, 8.682, 9.189], [1.854, 2.608, 20.008], [1.791, 7.48, 22.309], [5.288, 0.797, 23.837], [0.04, 1.111, 22.01], [5.288, 3.604, 23.775], [1.829, 5.152, 20.16], [8.792, 2.23, 22.304], [5.187, 1.236, 18.524], [0.355, 5.515, 17.992], [1.788, 0.798, 23.832], [0.089, 4.26, 19.631], [6.764, 7.632, 18.002], [5.292, 8.858, 23.783], [5.292, 7.481, 22.313], [0.368, 0.381, 19.118], [5.539, 10.128, 19.703], [3.542, 10.146, 23.408], [8.821, 7.763, 20.206], [0.042, 10.148, 23.406], [7.164, 0.965, 14.407], [3.54, 1.112, 22.017], [8.791, 6.045, 23.834], [5.286, 6.044, 23.836], [7.045, 8.889, 21.832], [1.771, 1.5, 18.195], [0.04, 6.364, 22.015], [8.973, 1.338, 18.436], [3.162, 8.347, 15.208], [1.789, 6.044, 23.83], [3.54, 6.364, 22.014], [1.787, 3.605, 23.769], [7.04, 6.365, 22.021], [3.65, 7.96, 18.058], [3.534, 3.634, 21.819], [0.038, 4.894, 23.399], [5.822, 0.27, 16.988], [0.04, 8.885, 21.828], [8.439, 10.092, 19.235], [3.395, 4.037, 19.737], [3.537, 4.894, 23.401], [5.289, 2.23, 22.308], [8.663, 4.9, 19.549], [5.43, 2.78, 15.871], [7.042, 10.147, 23.413], [0.005, 2.839, 17.971], [1.789, 2.229, 22.301], [7.054, 8.722, 19.682], [1.794, 8.856, 23.778], [8.789, 3.606, 23.773], [0.036, 3.635, 21.816], [2.58, 10.258, 14.837], [5.05, 6.506, 18.29], [10.355, 8.991, 19.619], [0.605, 9.383, 15.125], [7.039, 3.638, 21.822], [7.041, 1.115, 22.023], [8.792, 8.857, 23.786], [3.629, 2.778, 17.99], [3.308, 5.329, 17.908], [7.039, 4.895, 23.406], [7.124, 3.724, 19.769], [3.653, 9.05, 19.725], [5.251, 2.484, 20.216], [8.795, 0.798, 23.834], [4.17, 4.094, 16.36], [8.862, 2.409, 20.211], [3.255, 0.302, 18.865], [5.486, 5.683, 16.503], [3.703, 6.071, 14.116], [3.549, 8.888, 21.827], [5.414, 4.922, 19.483], [8.792, 7.484, 22.314], [5.225, 7.63, 20.176], [4.524, 0.272, 14.539], [1.729, 6.998, 17.279], [6.164, 9.875, 13.2], [1.818, 10.255, 12.967], [10.287, 4.384, 16.198], [8.501, 5.48, 15.576], [2.46, 7.047, 11.017], [7.132, 2.296, 18.302], [8.686, 8.746, 15.393], [8.734, 2.051, 13.222], [5.797, 1.138, 15.477], [1.722, 8.239, 19.953], [9.932, 8.68, 13.122], [9.682, 8.885, 10.962], [7.26, 7.157, 15.887], [2.071, 0.971, 16.315], [8.814, 5.193, 13.81], [9.482, 0.441, 16.697], [1.729, 5.133, 12.667]]}, "structure_after_r2SCAN": {"cell_angstrom": [10.5, 10.5, 29.0], "elements": "O O O O O Si O Si O O O O Si O Si O Si O Si O O O O Si O Si Si Si O Si O O O Si O Si Si O Si Si O O Si O O Si O Si O O O O O O O Si Si O O O O Si O O O O O O Si O O Si O Hf O O O O Hf Hf O O Hf O O Hf O O Hf O Hf O O O O O Hf O Hf O O O O O O O Hf O O O Hf Hf Hf O O Hf O Hf Hf O O O Hf Hf Hf O O O O O O Hf Hf Hf O O Hf O O O O O O Hf O O Dy Dy O Dy O O O O Dy Al O Dy O Dy O Al O O", "tags": "00010111010101100110000000010110111000000010110111001100010111111011110112222121121122112121222212112222122121122112121222111122211211121111121211111111111111111111", "positions_angstrom": [[1.98, 3.914, 7.923], [7.871, 2.614, 8.041], [5.545, 5.747, 6.545], [5.1, 7.986, 10.297], [4.013, 0.08, 5.965], [1.671, 1.255, 12.057], [3.323, 4.536, 10.566], [2.128, 5.742, 14.067], [9.98, 6.447, 5.163], [2.244, 4.476, 15.087], [4.756, 4.007, 8.313], [3.16, 1.941, 12.335], [0.583, 4.335, 8.653], [7.237, 9.479, 9.93], [3.644, 8.215, 10.939], [0.914, 9.46, 8.903], [7.845, 2.907, 6.426], [0.385, 1.976, 12.626], [2.068, 10.447, 9.469], [8.814, 4.104, 5.905], [8.344, 1.584, 5.59], [6.611, 7.559, 8.222], [1.002, 4.284, 5.509], [5.262, 9.753, 6.581], [1.362, 9.98, 6.389], [8.335, 0.04, 6.113], [10.143, 5.045, 6.004], [9.92, 10.005, 16.075], [5.351, 8.254, 5.958], [4.196, 7.862, 14.069], [8.338, 10.542, 12.265], [2.798, 0.661, 8.217], [7.533, 4.518, 12.71], [8.599, 10.016, 10.699], [3.059, 9.577, 10.367], [9.176, 7.733, 5.802], [5.084, 4.227, 6.743], [10.095, 8.07, 7.098], [2.203, 3.553, 6.335], [0.196, 9.522, 7.454], [6.27, 3.27, 6.175], [4.989, 9.603, 8.168], [4.639, 1.684, 11.642], [9.394, 0.018, 7.368], [9.022, 0.853, 9.853], [4.582, 3.854, 9.857], [2.123, 1.965, 6.03], [2.138, 5.55, 10.916], [5.194, 0.206, 11.712], [5.91, 4.59, 10.482], [6.756, 10.362, 6.452], [8.835, 9.25, 5.184], [1.079, 6.727, 14.81], [10.331, 9.12, 17.433], [10.26, 2.956, 8.825], [2.582, 0.539, 6.617], [6.294, 7.138, 6.675], [5.85, 2.667, 12.227], [7.734, 7.048, 5.994], [5.765, 8.182, 14.249], [8.118, 3.054, 10.711], [6.815, 3.771, 11.504], [8.677, 7.174, 13.431], [9.839, 4.217, 13.868], [1.495, 1.075, 10.456], [10.331, 5.324, 7.606], [4.522, 2.264, 10.124], [0.841, 5.087, 10.062], [8.821, 2.356, 9.34], [3.768, 8.2, 12.551], [3.7, 4.014, 5.927], [6.004, 8.731, 9.177], [1.849, 3.363, 19.684], [1.792, 8.266, 21.998], [5.29, 1.583, 23.526], [0.042, 1.896, 21.699], [5.289, 4.39, 23.464], [1.826, 5.899, 19.824], [8.793, 3.016, 21.993], [5.178, 1.961, 18.304], [0.406, 6.134, 17.596], [1.79, 1.583, 23.521], [0.115, 4.97, 19.3], [6.78, 8.318, 17.656], [5.293, 9.643, 23.472], [5.293, 8.267, 22.002], [0.386, 1.089, 18.814], [5.54, 10.841, 19.433], [3.543, 10.932, 23.097], [8.798, 8.512, 19.92], [0.044, 10.934, 23.095], [7.259, 1.454, 14.317], [3.541, 1.897, 21.706], [8.792, 6.831, 23.523], [5.287, 6.829, 23.525], [7.046, 9.675, 21.52], [1.8, 2.181, 17.889], [0.042, 7.149, 21.704], [8.952, 2.05, 18.126], [3.236, 8.69, 15.084], [1.79, 6.83, 23.519], [3.541, 7.15, 21.703], [1.788, 4.39, 23.458], [7.041, 7.151, 21.71], [3.603, 8.684, 17.765], [3.535, 4.42, 21.508], [0.039, 5.679, 23.088], [5.839, 1.022, 16.777], [0.041, 9.67, 21.517], [8.432, 10.834, 18.952], [3.393, 4.796, 19.414], [3.538, 5.68, 23.09], [5.29, 3.016, 21.996], [8.702, 5.647, 19.263], [5.227, 3.4, 15.345], [7.043, 10.933, 23.102], [0.025, 3.468, 17.662], [1.79, 3.015, 21.99], [7.055, 9.433, 19.34], [1.795, 9.641, 23.467], [8.79, 4.392, 23.462], [0.037, 4.421, 21.505], [2.684, 10.642, 14.693], [5.043, 7.237, 17.965], [10.359, 9.742, 19.392], [0.749, 9.701, 15.18], [7.04, 4.424, 21.51], [7.042, 1.901, 21.712], [8.793, 9.642, 23.475], [3.648, 3.489, 17.683], [3.315, 6.064, 17.558], [7.04, 5.681, 23.094], [7.142, 4.497, 19.442], [3.649, 9.762, 19.425], [5.274, 3.256, 19.918], [8.796, 1.584, 23.523], [4.135, 4.789, 16.016], [8.872, 3.142, 19.881], [3.261, 1.049, 18.66], [5.593, 6.23, 16.289], [3.728, 6.267, 14.293], [3.55, 9.674, 21.516], [5.413, 5.685, 19.196], [8.793, 8.269, 22.003], [5.229, 8.358, 19.849], [4.626, 0.625, 14.416], [1.679, 7.74, 16.897], [6.432, 10.182, 13.333], [1.787, 10.35, 12.897], [10.454, 4.843, 15.892], [8.43, 5.606, 15.529], [2.6, 7.042, 10.528], [7.134, 3.055, 17.989], [8.76, 9.267, 15.179], [8.88, 2.391, 13.127], [5.783, 1.768, 15.217], [1.725, 8.97, 19.718], [9.986, 8.831, 13.173], [9.714, 8.924, 11.02], [7.425, 7.476, 15.62], [2.151, 1.439, 16.08], [8.606, 5.466, 13.735], [9.533, 1.04, 16.404], [1.822, 5.519, 12.511]]}, "notes_on_the_results": {"known_limit": "Where our DFT code holds a lanthanide's 4f shell in the core, it uses pslibrary's PAW files with an added f projector. That projector was set by agreement with VASP, so a repeat in VASP isn't wholly independent. "}, "run_times": ["melt and quench of 2 cells with the learned potential PET-MAD, 64 runs (164 atoms): 2,226 to 5,604 s each on 4 vCPUs (AMD EPYC, Intel Xeon).", "r²SCAN relaxation in our DFT code, 128 runs (164 atoms): 126 to 999 s each on 16 vCPUs (AMD EPYC, Intel Xeon).", "HSE06 single point in our DFT code, 4 runs (164 atoms): 630 to 1,630 s each on 16 vCPUs (AMD EPYC, Intel Xeon)."]}